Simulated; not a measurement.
{"formula": "Ba2LaF7", "space_group": "Cm", "property": "relaxed structure and formation energy", "method": {"name": "r²SCAN", "program": "dft", "known_error": "On oxides and halides in our tests, it missed measured formation enthalpies by 0.07 eV per atom and volumes by 1% on average. Its competing phases and elements may have used any of our builds. Put on one zero, their energies agreed within 0.13 meV per atom in nine of ten, but about one magnetic run in fifty ended in another state."}, "notes": ["The hull is built from a list of measured and predicted phases of these elements, in the same method. Most of those were relaxed by a learned potential and then loosely by DFT, which in a few left the potential's cell as it was.", "A label such as Ba1 counts that element's sites, in the structure's order.", "The formation energy is relative to bcc Ba, double hcp La and F₂ molecules.", "The gap of a halide in r²SCAN is typically 25 to 35% too narrow, by our tests."], "structure": {"cell": {"a": 7.52, "b": 4.152, "c": 10.691, "beta": 90.97}, "sites": [["Ba", "2a", 0, 0, 0], ["Ba", "2a", 0.34, 0, 0.3476], ["La", "2a", 0.6452, 0, 0.6557], ["F", "2a", 0.0044, 0, 0.5274], ["F", "2a", 0.0087, 0, 0.2456], ["F", "2a", 0.3233, 0, 0.6397], ["F", "2a", 0.33, 0, 0.0853], ["F", "2a", 0.6679, 0, 0.8893], ["F", "2a", 0.6709, 0, 0.4306], ["F", "2a", 0.9963, 0, 0.7588]], "relaxed_in": "r²SCAN", "before_relaxation": {"source": "a calculated one from the Alexandria database", "space_group": "P1", "cell": {"a": 4.175, "b": 4.342, "c": 10.811, "alpha": 88.67, "beta": 89.02, "gamma": 62.39}, "sites": [["Ba", "1a", 0, 0, 0], ["Ba", "1a", 0.3245, 0.3184, 0.3485], ["La", "1a", 0.6546, 0.7349, 0.657], ["F", "1a", 0.0101, 0.0009, 0.7593], ["F", "1a", 0.3227, 0.3639, 0.6427], ["F", "1a", 0.329, 0.3428, 0.0846], ["F", "1a", 0.6526, 0.6588, 0.4341], ["F", "1a", 0.6699, 0.6644, 0.889], ["F", "1a", 0.976, 0.9922, 0.5273], ["F", "1a", 0.9953, 0.9792, 0.2461]]}}, "values": {"formation_energy_eV_per_atom": -4.267, "energy_above_hull_meV_per_atom": 58, "cohesive_energy_eV_per_atom": 5.68, "band_gap_eV": 6.08, "gap_is_direct": false, "least_direct_gap_eV": 6.09, "density_g_per_cm3": 5.44, "volume_Å3_per_atom": 16.69, "magnetic_order": "none", "dimensions_of_bonding": 3, "is_polar": true, "nearest_neighbours_Å": {"La–F": 2.42, "F–F": 2.48, "Ba–F": 2.58}, "neighbours": {"Ba1": "8 F at 2.58 to 2.75 Å [BaF₈ cube]", "Ba2": "11 F at 2.60 to 3.20 Å", "La": "11 F at 2.42 to 3.05 Å", "F1": "1 F at 2.48 Å, 3 La (2 at 2.70 and 1 at 3.05 Å) and 3 Ba (2 at 3.07 and 1 at 3.20 Å)", "F2 and F4": "4 Ba at 2.61 to 2.80 Å", "F3": "3 La (1 at 2.42 and 2 at 2.48 Å) and 1 Ba at 3.13 Å", "F5 and F6": "1 La at 2.42 to 2.50 Å and 3 Ba at 2.60 to 2.75 Å", "F7": "1 F at 2.48 Å, 1 Ba at 2.58 Å and 3 La (2 at 2.61 and 1 at 2.84 Å)"}, "shortest_distances_of_other_pairs_Å": {"Ba–La": 3.98}, "lowest_mixture_of_other_formulas": [{"formula": "Ba4La3F17", "space_group": "P1", "share_of_atoms": 0.8, "formation_energy_eV_per_atom": -4.361, "structure_is_by_analogy": true}, {"formula": "BaF2", "space_group": "Fm-3m", "share_of_atoms": 0.2, "formation_energy_eV_per_atom": -4.183, "structure_is_from": "the Materials Project"}], "energy_above_that_mixture_meV_per_atom": 58}, "notes_on_the_results": {"notes": ["DFT reaches this structure both by itself and after a learned potential has taken the relaxation's first steps. No distortion of lower symmetry was looked for, except any that an order of spins or orbitals brings, so the crystal may be unstable against one.", "The crystal's relaxation began in space group P1 with 10 atoms in the primitive cell, and ended within 0.03 Å of the higher symmetry of space group Cm.", "Through its 8 F, Ba1 shares edges with 9 Ba and 3 La. Through its 11 F, Ba2 shares faces with 6 Ba and 3 La, edges with 3 Ba, and corners with 3 La. Through its 11 F, La shares faces with 3 Ba and 6 La, edges with 3 Ba, and corners with 3 Ba.", "Another structure of this formula, one built by analogy with a form of Ba₂YF₇, in space group P2_1/c, lies 33 meV per atom below the crystal. That structure has a formation energy of −4.300 eV per atom and 16.4 Å³ per atom, and is listed with 40 atoms in its primitive cell. On its own mesh of k-points, that structure's gap is 7.0 eV in r²SCAN.", "No moments survive from a start with parallel spins.", "The band gap is indirect, from a point near k = (0.02, 0.27, 0) to the zone-boundary point k = (0.5, 0.5, −0.5). The least direct gap lies at the zone-boundary point k = (0.5, 0.5, 0). Here k is in the reciprocal axes of the conventional cell."]}, "run_times": {"relaxation_and_ground_state": ["The learned potential PET-MAD, first guess at the structure, which DFT may not use (10 atoms): 12 s on 4 vCPUs (AMD EPYC).", "r²SCAN single point, 2 runs (10 atoms, spin-polarised): 15 s (50 k-points) and 21 s (60 k-points) on 4 vCPUs (AMD EPYC).", "r²SCAN relaxation, 2 runs (10 atoms): 11 s (60 k-points, 8 steps) and 12 s (252 k-points, 2 steps) on 16 vCPUs (AMD EPYC).", "r²SCAN relaxation (10 atoms, 40 k-points, 5 steps): 16 s on 4 vCPUs (AMD EPYC).", "r²SCAN single point with band energies (10 atoms, 60 k-points, bands at 166 k-points): 10 s on 16 vCPUs (AMD EPYC).", "r²SCAN single point with band energies (10 atoms, 60 k-points, bands at 44 k-points): 16 s on 4 vCPUs (AMD EPYC).", "Together these used 14 vCPU-minutes."]}}